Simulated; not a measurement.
{"formula": "KYO2", "space_group": "R-3m", "property": "effective masses", "method": {"name": "r²SCAN without spin–orbit coupling or phonons, as the bare bands' conductivity masses, averaged over each edge's carriers at 300 K", "program": "The DFT code and BoltzTraP2 26.3.1", "known_error": "In our tests against HSE06 with spin–orbit coupling, r²SCAN's mean masses were 8% off for the electrons of 12 semiconductors and 13% off for the holes of nine, which were mostly too light."}, "notes": ["A carrier's mass is the harmonic mean over directions.", "The distance to the next band is the least at one k-point, among the states within 0.1 eV of the edge.", "Coordinates of k are in the reciprocal axes of the conventional cell.", "The remaining notes are on the crystal's structure and ground state.", "The gap in r²SCAN is typically 20 to 30% too narrow, by our tests."], "values": {"electron_mass_mₑ": 0.7, "electron_masses_by_direction_mₑ": {"in the ab plane": 0.71, "along c": 0.69}, "electron_density_of_states_mass_mₑ": 1.6, "effective_density_of_conduction_states_at_300_K_per_cm3": 4.9e+19, "conduction_bottom_at": "zone-boundary point k = (0, 0.5, 1)", "distance_to_the_next_conduction_band_eV": 2.41, "hole_mass_mₑ": 2.3, "hole_masses_by_direction_mₑ": {"in the ab plane": 1.7, "along c": 6.5}, "hole_density_of_states_mass_mₑ": 5.1, "effective_density_of_valence_states_at_300_K_per_cm3": 2.9e+20, "valence_top_at": "Γ", "distance_to_the_next_valence_band_eV": 0.0}, "structure": {"cell": {"a": 3.456, "c": 18.581}, "sites": [["K", "3a", 0, 0, 0], ["Y", "3b", 0, 0, 0.5], ["O", "6c", 0, 0, 0.2288]], "relaxed_in": "r²SCAN", "starting_structure": "a calculated one from the Materials Project"}, "ground_state": {"method": "r²SCAN", "program": "dft", "energy_above_hull_meV_per_atom": 0, "magnetic_order": "none"}, "notes_on_the_results": {"notes": ["Two bands meet at the valence top."]}, "run_times": {"this_property": ["r²SCAN single point with band energies, 5 runs (4 atoms, 196 k-points): from 6 s (bands at 98 k-points) to 8 s (bands at 296 k-points) on 4 vCPUs (AMD EPYC), summing to 34 s.", "BoltzTraP2, band interpolation and Boltzmann transport (4 atoms, 4 bands, 607 irreducible k-points): 12 s on 4 vCPUs (AMD EPYC).", "Together these used 3.1 vCPU-minutes."]}}